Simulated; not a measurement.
{"formula": "La5PtZn2", "space_group": "Pbam", "property": "relaxed structure and formation energy", "method": {"name": "r²SCAN", "program": "dft", "known_error": "On alloys and other crystals with few anions or none in our tests, it missed measured formation enthalpies by 0.05 eV per atom and volumes by 1.5% on average. Its competing phases and elements may have used any of our builds. Put on one zero, their energies agreed within 0.13 meV per atom in nine of ten, but about one magnetic run in fifty ended in another state."}, "notes": ["DFT took every step of the relaxation. No distortion of lower symmetry was looked for, except any that an order of spins or orbitals brings, so the crystal may be unstable against one.", "The values with spin–orbit coupling rest on a further run, with no atom moved. All the others leave it out.", "The hull is built from a list of measured and predicted phases of these elements, in the same method. Most of those were relaxed by a learned potential and then loosely by DFT, which in a few left the potential's cell as it was.", "In our tests the cohesive energies of 22 transition metals missed by 0.4 eV per atom on average, and a compound carries its elements' errors in proportion.", "The states at the Fermi level are averaged over about 0.1 eV.", "A label such as La1 counts that element's sites, in the structure's order.", "The formation energy is relative to double hcp La, fcc Pt and hcp Zn.", "Our list of phases has no other structure of this formula, so none was compared."], "caution": "Some of these results are doubtful; see the notes after them.", "values": {"formation_energy_eV_per_atom": -0.464, "energy_above_hull_meV_per_atom": 58, "cohesive_energy_eV_per_atom": 4.0, "band_gap_eV": 0.0, "states_at_fermi_level_per_eV_per_atom": 0.9, "unenhanced_sommerfeld_coefficient_mJ_per_K2_per_mol_of_atoms": 2.13, "density_g_per_cm3": 7.3, "volume_Å3_per_atom": 28.99, "magnetic_order": "none", "formation_energy_with_spin_orbit_eV_per_atom": -0.459, "band_gap_with_spin_orbit_eV": 0.0, "states_at_fermi_level_with_spin_orbit_per_eV_per_atom": 0.9, "dimensions_of_bonding": 3, "is_polar": false, "nearest_neighbours_Å": {"La–Pt": 2.84, "La–Zn": 3.1}, "neighbours": {"La1": "4 Zn at 3.32 Å, 2 Pt at 3.46 Å and 8 La (2 at 3.55, 4 at 3.74 and 2 at 3.90 Å)", "La2": "1 Pt at 2.84 Å, 4 Zn (2 at 3.20 and 2 at 3.68 Å) and 8 La at 3.55 to 3.90 Å", "La3": "4 Zn at 3.10 to 3.93 Å, 2 Pt at 3.15 Å and 7 La at 3.47 to 3.80 Å", "Pt": "8 La (2 at 2.84, 4 at 3.15 and 2 at 3.46 Å) [cube]", "Zn": "10 La at 3.10 to 3.93 Å"}, "lowest_mixture_of_other_formulas": [{"formula": "La7Pt3", "space_group": "P6_3mc", "share_of_atoms": 0.417, "formation_energy_eV_per_atom": -0.844, "structure_is_from": "the Materials Project"}, {"formula": "LaZn", "space_group": "Pm-3m", "share_of_atoms": 0.333, "formation_energy_eV_per_atom": -0.329, "structure_is_from": "the Materials Project"}, {"formula": "La2Zn", "space_group": "I4/mmm", "share_of_atoms": 0.25, "formation_energy_eV_per_atom": -0.242, "structure_is_by_analogy": true}], "energy_above_that_mixture_meV_per_atom": 58}, "structure": {"cell": {"a": 6.924, "b": 12.749, "c": 5.255}, "sites": [["La", "2a", 0, 0, 0], ["La", "4g", 0.155, 0.2941, 0], ["La", "4h", 0.1653, 0.6021, 0.5], ["Pt", "2c", 0, 0.5, 0], ["Zn", "4h", 0.1041, 0.851, 0.5]], "relaxed_in": "r²SCAN", "before_relaxation": {"source": "a calculated one from the Alexandria database", "space_group": "Pbam", "cell": {"a": 6.879, "b": 12.839, "c": 5.25}, "sites": [["La", "2a", 0, 0, 0], ["La", "4g", 0.1494, 0.2899, 0], ["La", "4h", 0.1641, 0.6016, 0.5], ["Pt", "2c", 0, 0.5, 0], ["Zn", "4h", 0.1081, 0.8515, 0.5]]}}, "notes_on_the_results": {"notes": ["Started from a learned potential's guess instead, DFT relaxes the crystal into another form, which isn't clearly lower.", "No lower state came from starting with parallel or opposed spins."]}, "run_times": {"relaxation_and_ground_state": ["The learned potential PET-MAD, first guess at the structure, which DFT may not use (16 atoms): 15 s on 4 vCPUs (AMD EPYC).", "r²SCAN single point, 4 runs (16 atoms): from 48 s (105 k-points, light settings) to 2.2 min (30 k-points, spin-polarised) on 4 vCPUs (Intel Xeon), summing to 5.1 min.", "r²SCAN single point, 31 runs (16 atoms): from 13 s to 97 s (both of those: 105 k-points, spin-polarised, light settings) on 16 vCPUs, summing to 19 min.", "r²SCAN relaxation, 5 runs (16 atoms): from 22 s (40 k-points, 5 steps) to 3.8 min (72 k-points, spin-polarised, 13 steps) on 16 vCPUs, summing to 6.6 min.", "r²SCAN single point with band energies (16 atoms, 96 k-points, bands at 110 k-points): 65 s on 16 vCPUs (Intel Xeon).", "r²SCAN single point with density of states (16 atoms, 64 k-points, 512-point k-mesh for the density of states): 31 s on 16 vCPUs (Intel Xeon).", "r²SCAN+SOC single point with density of states (16 atoms, 64 k-points, 512-point k-mesh for the density of states): 2.4 min on 16 vCPUs (Intel Xeon).", "Together these used 8.2 vCPU-hours."]}}